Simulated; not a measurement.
{"material": "amorphous B₅₅Ge₂₃P₂₂ oxide", "family": "silicate glasses and oxynitrides", "design": {"base": "B", "second": "Ge", "second_percent": 23, "third": "P", "third_percent": 22, "fourth": null, "fourth_percent": 0, "nitrogen": 0}, "nominal_atomic_percent": {"B": 19.4, "Ge": 8.11, "O": 64.73, "P": 7.76}, "method": "One cell of this glass, which learned potentials quenched from the melt and DFT then relaxed. One cell's values scatter about the glass's. Springs kept the hot anions from pairing. So fast a quench leaves more disorder than a real glass has, and the composition may really crystallise or unmix. VASP then calculated the cells in r²SCAN+rVV10 at one k-point, without spin. A cell counts as relaxed if no force is over 0.15 eV/Å. A learned potential proposes how the ions follow a strain or a field, and directions in which it slides are pinned. That can leave one cell's modulus a fifth too high. The moduli are Voigt's averages, an upper bound. Neighbours are counted within 1.32 times the cation's usual distance to its three nearest anions, and their means are over the cations. The mean bond length averages each kind of bond's median. The formation energy is from the elements' crystals and molecules, whose runs had their own cutoff and k-meshes, with no correction. The electrons' responses are plain r²SCAN's. The spectrum is of independent electrons on a finer mesh, with the empty bands raised by HSE06's shift. Tauc's line is fitted where α is 30,000 to 200,000 per cm, and no gap is given where it ends well below the cells' lowest transitions. The index is at 633 nm, from ε∞ in a finite field, with that spectrum's dispersion.", "check_against_measurements": {"summary": "Against measurements on dense films and bulk glasses of oxides and oxynitrides, this method's mean error, and its root-mean-square error in a change, were: density 1% low and 5% (45 cases); Young's modulus 18% low and 21% (29 cases); index 1% high and 3% (34 cases); dielectric constant κ 3% low and 37% (76 cases); Tauc gap 13% low and 23% (31 cases, and 1 with no value). Over amorphous materials of all sorts, they were 1% high and 2% for 50 bond lengths, and 1% high and 13% for 53 coordination numbers. No formation energy or thermal conductivity was compared.", "properties": {"density": {"bar": "met", "least_change_taken_as_resolved": "12%"}, "Young's modulus": {"bar": "missed, with an error in a change of 21% (23% among films), against a bar of 11% and 64% for predicting no change", "least_change_taken_as_resolved": "26%"}, "refractive index": {"bar": "missed, with an error in a change of 4.1% among films, against a bar of 3.5% and 19% for predicting no change", "least_change_taken_as_resolved": "7%"}, "dielectric constant κ": {"bar": "missed, with an error in a change of 37% (45% among films), against a bar of 15% and 90% for predicting no change", "least_change_taken_as_resolved": "57%"}, "Tauc gap": {"bar": "missed, with an error in a change of 23%, against a bar of 9% and 39% for predicting no change", "least_change_taken_as_resolved": "26%"}, "mean bond length": {"bar": "missed, with an error in a change of 2.7% among films, against a bar of 2% and 22% for predicting no change", "least_change_taken_as_resolved": "4%"}, "mean coordination number": {"bar": "missed, with an error in a change of 13% (15% among films), against a bar of 10% and 69% for predicting no change", "least_change_taken_as_resolved": "17%"}}}, "atoms_in_the_cell": {"B": 20, "Ge": 8, "O": 66, "P": 8}, "density_g_per_cm3": 2.561, "youngs_modulus_gpa": 33.501, "mean_coordination": 3.583, "mean_bond_length_angstrom": 1.513, "formation_energy_ev_per_atom": -2.251, "static_dielectric_constant": 4.348, "refractive_index": 1.525, "tauc_gap_ev": 5.981, "bulk_modulus_gpa": 23.781, "shear_modulus_gpa": 13.239, "electronic_dielectric_constant": 2.295, "hse06_gap_between_levels_at_gamma_ev": 5.962, "failures": [], "structure_from_the_learned_potential": {"cubic_cell_side_angstrom": 11.069, "positions_angstrom": {"B": [[10.546, 4.093, 2.295], [4.51, 9.218, 10.764], [6.75, 8.553, 0.168], [8.636, 5.081, 10.722], [3.808, 0.761, 2.327], [10.813, 4.698, 9.434], [2.507, 7.966, 0.16], [8.893, 1.893, 8.96], [7.736, 7.642, 5.751], [1.253, 9.298, 8.17], [6.9, 1.238, 5.034], [7.771, 4.439, 5.707], [4.105, 3.16, 1.635], [3.166, 8.772, 4.49], [7.344, 2.463, 7.127], [7.778, 9.834, 9.534], [6.068, 6.023, 5.37], [7.982, 8.727, 2.464], [9.593, 5.843, 6.056], [7.781, 1.723, 2.756]], "Ge": [[0.832, 6.613, 7.452], [3.232, 10.51, 6.629], [8.508, 6.015, 2.215], [9.737, 11.003, 3.309], [2.084, 4.59, 3.176], [3.24, 6.11, 5.533], [10.089, 10.688, 8.509], [10.613, 2.557, 10.959]], "O": [[9.439, 4.836, 9.654], [4.692, 10.653, 2.57], [3.156, 1.138, 7.27], [7.707, 8.538, 1.06], [6.413, 7.314, 5.662], [7.084, 3.665, 6.574], [5.107, 1.374, 8.839], [2.881, 6.63, 0.246], [0.511, 5.557, 8.758], [9.136, 1.868, 10.319], [3.042, 0.441, 1.027], [8.696, 6.855, 6.314], [3.175, 8.994, 10.702], [4.959, 10.301, 7.523], [9.203, 1.43, 2.656], [2.233, 9.406, 3.654], [0.497, 8.175, 8.19], [0.314, 3.467, 9.702], [9.081, 10.057, 9.798], [7.038, 10.854, 8.864], [2.524, 6.574, 7.041], [7.443, 2.074, 4.136], [7.076, 8.743, 9.893], [7.019, 0.523, 2.29], [3.602, 4.169, 2.504], [8.072, 8.93, 5.41], [4.5, 1.951, 2.237], [7.472, 4.286, 10.895], [10.698, 8.855, 5.286], [9.324, 9.772, 7.24], [0.716, 10.466, 8.67], [3.557, 3.368, 8.449], [0.683, 3.633, 2.776], [2.79, 0.803, 3.421], [2.515, 9.333, 7.692], [4.851, 5.496, 5.622], [8.267, 7.446, 3.106], [2.236, 4.846, 4.875], [9.336, 10.984, 5.058], [1.757, 11.033, 5.519], [0.449, 0.044, 3.297], [7.781, 2.436, 8.43], [1.236, 8.01, 0.741], [4.922, 10.367, 10.085], [0.507, 5.483, 0.413], [9.818, 5.071, 2.931], [1.705, 6.223, 2.494], [9.81, 1.286, 8.125], [2.748, 1.245, 9.722], [8.888, 6.11, 0.497], [5.273, 3.729, 0.853], [7.449, 2.771, 1.796], [9.136, 4.58, 5.802], [5.378, 8.477, 0.406], [6.689, 9.267, 3.102], [2.995, 2.903, 0.552], [9.994, 3.501, 1.191], [3.278, 7.441, 4.385], [0.886, 1.429, 0.304], [10.932, 6.054, 6.133], [3.922, 9.521, 5.349], [9.143, 9.587, 2.58], [6.913, 5.174, 2.109], [7.032, 1.339, 6.403], [6.121, 0.147, 4.597], [7.066, 5.228, 4.855]], "P": [[1.452, 6.426, 0.993], [6.129, 10.674, 3.121], [5.496, 10.923, 8.773], [9.484, 9.557, 5.711], [1.789, 10.868, 3.991], [3.594, 1.929, 8.524], [6.738, 3.946, 1.174], [2.432, 1.551, 0.179]]}}, "structure_relaxed_by_dft": {"cubic_cell_side_angstrom": 11.086, "positions_angstrom": {"B": [[10.553, 4.1, 2.299], [4.497, 9.236, 10.779], [6.746, 8.577, 0.184], [8.652, 5.093, 10.749], [3.814, 0.766, 2.335], [10.837, 4.709, 9.456], [2.484, 7.987, 0.16], [8.904, 1.902, 8.984], [7.757, 7.64, 5.735], [1.256, 9.311, 8.175], [6.91, 1.253, 5.056], [7.798, 4.432, 5.68], [4.115, 3.17, 1.634], [3.187, 8.78, 4.492], [7.356, 2.484, 7.152], [7.792, 9.841, 9.556], [6.082, 6.01, 5.348], [7.982, 8.747, 2.484], [9.627, 5.832, 6.027], [7.799, 1.736, 2.769]], "Ge": [[0.839, 6.616, 7.457], [3.257, 10.522, 6.643], [8.51, 6.028, 2.22], [9.754, 11.019, 3.322], [2.083, 4.602, 3.161], [3.254, 6.119, 5.523], [10.1, 10.71, 8.526], [10.635, 2.561, 10.983]], "O": [[9.461, 4.844, 9.687], [4.704, 10.679, 2.591], [3.157, 1.132, 7.307], [7.701, 8.565, 1.082], [6.434, 7.303, 5.64], [7.127, 3.688, 6.585], [5.112, 1.367, 8.862], [2.857, 6.641, 0.231], [0.51, 5.575, 8.773], [9.157, 1.866, 10.345], [3.061, 0.444, 1.025], [8.726, 6.846, 6.275], [3.158, 9.018, 10.738], [4.979, 10.328, 7.518], [9.223, 1.429, 2.653], [2.246, 9.423, 3.663], [0.505, 8.179, 8.193], [0.32, 3.474, 9.727], [9.096, 10.064, 9.812], [7.043, 10.864, 8.881], [2.533, 6.577, 7.035], [7.475, 2.081, 4.158], [7.08, 8.757, 9.924], [7.027, 0.535, 2.313], [3.607, 4.191, 2.491], [8.089, 8.941, 5.431], [4.502, 1.961, 2.247], [7.495, 4.281, 10.929], [10.708, 8.883, 5.298], [9.341, 9.797, 7.249], [0.711, 10.475, 8.689], [3.584, 3.367, 8.481], [0.678, 3.641, 2.778], [2.783, 0.802, 3.416], [2.521, 9.352, 7.702], [4.862, 5.488, 5.611], [8.255, 7.456, 3.123], [2.247, 4.855, 4.863], [9.337, 11.003, 5.068], [1.78, 11.047, 5.528], [0.451, 0.031, 3.326], [7.792, 2.45, 8.454], [1.204, 8.012, 0.739], [4.909, 10.362, 10.064], [0.5, 5.479, 0.407], [9.822, 5.082, 2.932], [1.695, 6.235, 2.482], [9.816, 1.289, 8.142], [2.762, 1.253, 9.747], [8.888, 6.136, 0.501], [5.291, 3.731, 0.855], [7.45, 2.788, 1.823], [9.169, 4.571, 5.755], [5.37, 8.514, 0.419], [6.699, 9.3, 3.131], [3.0, 2.906, 0.556], [10.0, 3.502, 1.196], [3.299, 7.445, 4.37], [0.9, 1.437, 0.312], [10.966, 6.047, 6.133], [3.939, 9.514, 5.366], [9.159, 9.593, 2.606], [6.914, 5.188, 2.104], [7.029, 1.359, 6.427], [6.126, 0.165, 4.612], [7.081, 5.213, 4.824]], "P": [[1.436, 6.433, 0.982], [6.137, 10.704, 3.143], [5.506, 10.938, 8.778], [9.492, 9.579, 5.723], [1.798, 10.882, 4.002], [3.604, 1.929, 8.547], [6.751, 3.953, 1.181], [2.442, 1.553, 0.183]]}}, "run_times": ["melt and quench on the learned potential PET-MAD-S 1.6 (with VASP's single points, to correct its pressure), 6 runs (97 to 102 atoms): 5,981 to 10,364 s each on 4 vCPUs (AMD EPYC).", "r²SCAN+rVV10 relaxation in VASP, 6 runs (97 to 102 atoms): 617 to 793 s each on 16 vCPUs (AMD EPYC, Intel Xeon).", "r²SCAN response to a field in VASP, 4 runs (99 to 102 atoms): 956 to 2,365 s each on 16 vCPUs (AMD EPYC, Intel Xeon).", "r²SCAN response to a field in VASP (again, by damped steps, as the Born charges had missed their sum rule), 2 runs (99 to 102 atoms): 1,009 to 2,531 s each on 16 vCPUs (AMD EPYC, Intel Xeon).", "r²SCAN+rVV10 force constants in VASP, 4 runs (99 to 102 atoms): 954 to 1,772 s each on 16 vCPUs (AMD EPYC, Intel Xeon).", "r²SCAN+rVV10 elastic constants in VASP, 4 runs (97 to 102 atoms): 1,712 to 2,272 s each on 16 vCPUs (AMD EPYC).", "HSE06 levels in VASP, 4 runs (99 to 102 atoms): 181 to 238 s each on 16 vCPUs (AMD EPYC).", "r²SCAN optical spectrum in VASP, 4 runs (99 to 102 atoms): 551 to 906 s each on 16 vCPUs (AMD EPYC, Intel Xeon).", "r²SCAN+rVV10 elastic constants in VASP, with no result, 2 runs: 1,941 to 3,037 s each on 16 vCPUs (AMD EPYC)."]}